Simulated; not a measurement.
{"formula": "NdPd2Ge2", "space_group": "I4/mmm", "property": "optical response and colour of a metal", "method": {"name": "r²SCAN", "program": "our DFT code", "known_error": "In our tests on 21 metals, its reflectance near 633 nm missed the measured one by 4 percentage points in the median, but by 19 to 28 in copper, TiN and AuAl₂, and in an earlier test by 38 in VN."}, "notes": ["The spectrum is that of independent particles, without local fields or spin–orbit coupling. The free electrons' damping isn't calculated, but taken as 0.1 eV. The transitions between bands are smeared by 0.1 eV, and their lifetimes, which would smooth peaks and dips, are left out.", "A reflectance is a flat surface's at normal incidence, and the colour is that of its mirror reflection in daylight. They and ε are means over polarisations. The film is free-standing and has that mean ε, and the sunlight is AM1.5G. The sphere is far smaller than the wavelength, and a value for a range is a mean over photon energy.", "The 4f electrons of Nd are held in the core, so every transition from or to them is missing.", "The lowest plasmon is taken as the first energy at which ε₁ rises through zero with an ε₂ under 2, or under 5 if that zero is sharp. The strongest peak of energy loss can lie far higher. Over 8 eV ε₁ often grazes zero, so the plasmon can be many eV wide, and another zero could have counted. Its energy hasn't been tested against measurement.", "The remaining notes are on the crystal's structure and ground state.", "Nd is calculated as trivalent, with its 4f electrons held in the core, so their moment and levels are left out. Its PAW file is pslibrary's, regenerated with an added f projector that was set by agreement with VASP."], "caution": "The crystal's structure or ground state is in some doubt; see the notes after the results.", "structure": {"cell": {"a": 4.311, "c": 10.154}, "sites": [["Nd", "2a", 0, 0, 0], ["Pd", "4d", 0, 0.5, 0.25], ["Ge", "4e", 0, 0, 0.3781]], "relaxed_in": "r²SCAN", "starting_structure": "a calculated one from the Materials Project"}, "values": {"unscreened_plasma_energy_of_free_electrons_eV": 5.43, "least_unscreened_plasma_energy_over_polarisations_eV": 4.65, "polarisation_of_plasmon_and_onset": "along c", "lowest_plasmon_eV": 14.54, "interband_onset_eV": null, "reflectance_percent": {"450 nm": 37, "550 nm": 41, "633 nm": 51, "650 nm": 53}, "permittivity_at_633_nm": {"ε1": -2.9, "ε2": 8.3}, "interband_ε2": {"0.5 eV": 40, "0.75 eV": 35, "1 eV": 23, "1.25 eV": 15, "1.5 eV": 12, "2 eV": 7.9, "3 eV": 8.7, "5 eV": 8.3}, "plasmonic_quality_−ε1/ε2_at_633_nm": 0.34, "colour_CIELAB": {"L*": 71, "a*": 5, "b*": 7, "C*": 9}, "sunlight_absorbed_by_an_opaque_piece_percent": 42, "daylight_through_a_10_nm_film_percent": 47, "width_of_hyperbolic_range_eV": 0.0, "absorption_of_a_small_sphere_in_water_um2_per_um3": {"400 to 700 nm": 24, "700 to 1350 nm": 6.8}, "mean_interband_ε2_from_800_to_2500_nm": 24}, "ground_state": {"method": "r²SCAN", "program": "our DFT code", "energy_above_hull_meV_per_atom": 0, "magnetic_order_without_4f_moments": "none"}, "notes_on_the_results": {"notes": ["The free electrons' plasma energy is 5.43 eV (4.7 across c and 6.7 along c). The plasmon is given for light polarised along c, where the crystal conducts best. That polarisation's ε₁ first rises through zero at 2.77 eV, but with an ε₂ of 5.7 that is too damped to count as a plasmon. The lowest zero that is sharp, or has little loss, is the plasmon at 14.54 eV.", "Up to 8 eV, the mean ε₂ of the transitions between bands has a local peak of 9.8 at 3.9 eV. For light polarised along c, the ε₂ of the transitions between bands is already over 1 at 0.3 eV, the lowest energy that is looked at, so no onset is given. A clear window, in which it stays under 1 just above the plasmon, is looked for only where the plasmon lies under 5 eV.", "At 633 nm, by axis, ε is −0.01 + 9.4i across c and −8.6 + 6.2i along c. Depending on the polarisation, it reflects 41% across c and 71% along c, a contrast of 29 points by the unrounded values.", "The absorption of a small sphere of it in water has no strong, clear peak between 0.5 and 5 eV, but rises to 53 μm² per μm³ by 5 eV. The sphere's plasmon needs ε₁ near −3.5 and a small ε₂.", "From 1.96 eV to 2.77 eV, ε₁ is negative for one polarisation and positive for another, and that is the widest of several such stretches. But to count as hyperbolic it has to be larger in size than ε₂ in both, and no such range is 0.05 eV wide. Within that stretch it comes nearest at 2.39 eV, where ε is 4.3 + 9.7i across c and −2.6 + 5.9i along c.", "The remaining notes are on the crystal's structure and ground state.", "Learned potentials relaxed some other structures of this formula and put them higher, and DFT didn't calculate them, so one may still be lower."]}, "run_times": {"this_property": ["Our DFT code, r²SCAN single point with independent-particle optics (5 atoms, 600 k-points, 44 empty bands): 6.4 min on 4 vCPUs (AMD EPYC)."]}}